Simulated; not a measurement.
{"formula": "In4SnSe4", "space_group": "Pa-3", "property": "orbital make-up of the electronic states", "method": {"name": "r²SCAN+rVV10, with Löwdin's projections of the states", "program": "our DFT code", "known_error": "In our tests on 61 crystals, our DFT code and VASP agreed within 0.05 eV on a centre and 1 point on a share nine times in ten, but another choice of orbitals often changes a share by 10 to 60% of itself, and typically moves a centre by 0.1 eV, or by 0.3 for an early metal's d and 0.7 for a metal's p."}, "notes": ["Our DFT code projects the states on free atoms' orbitals, made orthogonal by Löwdin's method, and our own script averages over energy, so counts and shares are approximate.", "A shell's centre is the mean energy of the middle 80% of its filled states, over all its element's atoms, and its marks are the means around their 10% and 90% points. Its count includes its share of the bonds, so a formally empty shell has one too.", "Energies are from the valence-band top, and states are counted down to −17 eV. A shell may have gaps between its marks, so its centre is a mean and needn't be a level. Weight in a distant band can pull a mark far out, and the centre too.", "The shares of the highest filled and the lowest empty state are means over any states that are degenerate with them. Those within 0.3 eV can differ, since a flatter band nearby can outweigh that state.", "The rest of the states lies in shells that aren't named, such as most elements' outer s, or in no orbital, as between the atoms.", "These states are calculated without spin–orbit coupling, which would split In 5p, Se 4p and Sn 5p.", "The remaining notes are on the crystal's structure and ground state.", "The gap in r²SCAN+rVV10 is typically 20 to 30% too narrow, by our tests.", "With spin–orbit coupling a gap in r²SCAN+rVV10 is usually too narrow, so it needn't be nearer the real one than the gap without."], "caution": "The crystal's structure or ground state is in some doubt; see the notes after the results.", "values": {"filled_shells": {"In 5s": {"electrons_per_atom": 1.1, "centre_eV": -5.05, "lower_mark_eV": -9.9, "upper_mark_eV": -1.8}, "In 5p": {"electrons_per_atom": 1.6, "centre_eV": null, "lower_mark_eV": null, "upper_mark_eV": -0.8}, "Sn 5s": {"electrons_per_atom": 1.3, "centre_eV": -6.81, "lower_mark_eV": -7.6, "upper_mark_eV": -3.5}, "Sn 5p": {"electrons_per_atom": 2.8, "centre_eV": -1.69, "lower_mark_eV": -5.1, "upper_mark_eV": -0.4}, "Se 4p": {"electrons_per_atom": 4.5, "centre_eV": -2.25, "lower_mark_eV": -5.0, "upper_mark_eV": -0.6}}, "shares_within_0.3_eV_of_the_valence_band_top_percent": {"Se 4p": 70, "Sn 5p": 13, "In 5p": 11, "In 5s": 3, "the rest": 3}, "shares_within_0.3_eV_of_the_conduction_band_bottom_percent": {"In 5s": 43, "Se 4p": 28, "Sn 5s": 12, "In 5p": 6, "Sn 5p": 1, "the rest": 10}, "shares_of_the_highest_filled_state_percent": {"Se 4p": 70, "Sn 5p": 14, "In 5p": 10, "In 5s": 3, "the rest": 2}, "shares_of_the_lowest_empty_state_percent": {"In 5s": 48, "Se 4p": 24, "Sn 5s": 13, "In 5p": 3, "the rest": 12}}, "structure": {"cell": {"a": 12.774}, "sites": [["In", "8c", 0.225, 0.225, 0.225], ["In", "24d", 0.0326, 0.5685, 0.7258], ["Sn", "8c", 0.0981, 0.0981, 0.0981], ["Se", "8c", 0.4254, 0.4254, 0.4254], ["Se", "24d", 0.072, 0.7352, 0.1733]], "relaxed_in": "r²SCAN+rVV10", "starting_structure": "a calculated one from the Materials Project"}, "ground_state": {"method": "r²SCAN+rVV10", "program": "our DFT code", "energy_above_hull_meV_per_atom": 0, "magnetic_order": "none"}, "notes_on_the_results": {"notes": ["Part of In 5p lies far down, among the s bands, which pull its lower mark down to −12.4 eV, and can pull its centre too, which comes out at −4.04 eV, so neither is given as a value.", "The remaining notes are on the crystal's structure and ground state.", "The ground state's band edges weren't searched for again with spin–orbit coupling, so its gap with that may be too wide."]}, "run_times": {"this_property": ["Our DFT code, r²SCAN+rVV10 single point with density of states (72 atoms, 3×3×3 k-mesh, 5×5×5 k-mesh for the density of states): 4.5 min on 16 vCPUs (AMD EPYC)."]}}